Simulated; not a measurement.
{"formula": "Mg12In3Ga", "space_group": "P4/mmm", "property": "electric field gradients and quadrupole couplings", "method": {"name": "r²SCAN", "program": "dft", "known_error": "In our tests on 74 crystals, 83 quadrupole couplings of various elements lay typically 10% from the measured ones, and within 25% four times in five, though small ones can be far off."}, "notes": ["Spin–orbit coupling is left out, which can move the gradients at and beside In. In our tests it moved some heavy elements' by next to nothing, and Bi's in Bi₂Se₃ by over half."], "caution": "Some of these results are doubtful; see the notes after them.", "structure": {"cell": {"a": 4.431, "c": 17.679}, "sites": [["Mg", "1a", 0, 0, 0], ["Mg", "1b", 0, 0, 0.5], ["Mg", "2g", 0, 0, 0.2542], ["Mg", "4i", 0, 0.5, 0.127], ["Mg", "4i", 0, 0.5, 0.3815], ["In", "1c", 0.5, 0.5, 0], ["In", "2h", 0.5, 0.5, 0.2537], ["Ga", "1d", 0.5, 0.5, 0.5]], "relaxed_in": "r²SCAN", "starting_structure": "a calculated one from the Alexandria database"}, "values": {"sites": null}, "ground_state": {"method": "r²SCAN", "program": "dft", "energy_above_hull_meV_per_atom": 12, "magnetic_order": "none"}, "notes_on_the_results": {"notes": ["The gradients are for atoms at rest. Vzz is the tensor's principal value of largest size, in 10²¹ V/m², and η its asymmetry. C_Q is the size of eQVzz/h, for ⁶⁹Ga, which has spin 3/2 and Q = +171 mb (Stone, IAEA, INDC(NDS)-0833, 2021). A site's number counts its element's sites in the structure's order. None is given as a value, since a gradient at Ga didn't settle.", "The gradient at Ga didn't settle, since its Vzz of about +0.25 changes by 0.12 on a coarser mesh of k-points.", "Vzz at other sites: Mg1 −0.16, Mg2 −0.38, Mg3 −0.13, Mg4 −0.17, Mg5 −0.20, In1 −0.27, In2 +0.09. Vzz at Mg4 and In1 is unsure, since it changes much with the k-points.", "At another element's site that isn't called unsure, a coarser mesh of k-points may change the gradient by up to a quarter, or by 0.04 × 10²¹ V/m² where it is small."]}, "run_times": {"this_property": ["r²SCAN single point with electric field gradients (16 atoms, 588 k-points): 15 s on 16 vCPUs (AMD EPYC).", "r²SCAN single point with electric field gradients (16 atoms, 256 k-points): 29 s on 4 vCPUs (AMD EPYC).", "Together these used 5.9 vCPU-minutes."]}}